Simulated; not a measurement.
{"formula": "Li3Ga2", "space_group": "R-3m", "property": "surface energy and work function", "of": {"face": "(0 1 -1 2)", "terminations": ["Li, with Li at 0.63 Å and Ga at 1.31 Å beneath it as cut", "Li, with Ga at 0.68 Å beneath it as cut"]}, "method": {"name": "r²SCAN on a slab", "program": "dft", "known_error": "In our r²SCAN tests, work functions were 0.2 eV too low on average and up to 0.7 (37 faces of 16 crystals), and five elements' mean surface energies within 21% of measurement; compounds' are untested."}, "notes": ["The surface stress is rough: in our test on one face of a metal, it went from 0.8 to 1.9 N/m with the mesh and the thickness.", "The cut breaks 44.2 Li–Ga (2.65 to 3.11 Å), 22.1 Li–Li (2.65 to 3.16 Å) and 4.4 Ga–Ga (2.65 Å) bonds per nm², for the two new faces together.", "The slab's two sides differ, so its energy and stress are their means, and any pair of numbers is in the order of the terminations.", "The slab is bare and stoichiometric. A learned potential (PET-OMat) chose its cut and starting positions, from which r²SCAN relaxed it, with its middle held. A reconstruction may have been missed, and no other thickness was tried."], "values": {"mean_surface_energy_J_per_m2": 0.8, "work_function_eV": [2.86, 3.21], "mean_tensile_surface_stress_averaged_over_directions_N_per_m": 0.5, "outer_atoms_move_out_from_slab_middle_A": [{"Li": -0.16}, {"Li": 0.12}]}, "structure": {"cell": {"a": 4.321, "c": 13.802}, "sites": [["Li", "3a", 0, 0, 0], ["Li", "6c", 0, 0, 0.4039], ["Ga", "6c", 0, 0, 0.199]], "relaxed_in": "r²SCAN", "starting_structure": "a measured one from the Crystallography Open Database", "slab": {"atoms": 25, "thickness_A": 16.4, "surface_cell": {"a": 4.32, "b": 5.23, "gamma": 90.0}}}, "ground_state": {"method": "r²SCAN", "program": "dft", "energy_above_hull_meV_per_atom": 0, "magnetic_order": "none"}, "notes_on_the_results": {"notes": ["Another cut of this face gives 0.79 J/m²."]}, "run_times": {"this_property": ["The learned potential PET-OMat, first guess at the structure, which DFT may not use (5 atoms): 9 s on 4 vCPUs (AMD EPYC).", "The learned potential PET-OMat, screening and relaxations of candidate slabs, 3 runs (at most 112 atoms): from 30 s (1 face) to 2.3 min (15 faces) on 16 vCPUs (AMD EPYC), summing to 3.6 min.", "r²SCAN relaxation in a fixed cell, 5 runs (cell with vacuum): from 9 s (15 atoms, 81 k-points, 4 steps) to 53 s (50 atoms, 35 k-points, 4 steps) on 16 vCPUs (AMD EPYC), summing to 2.1 min.", "r²SCAN single point, 4 runs: from 15 s (15 atoms, 169 k-points, cell with vacuum) to 29 s (5 atoms, 2,860 k-points) on 4 vCPUs (AMD EPYC), summing to 89 s.", "r²SCAN single point, 6 runs: from 15 s (20 atoms, 169 k-points, cell with vacuum) to 72 s (50 atoms, 77 k-points, cell with vacuum) on 16 vCPUs (AMD EPYC), summing to 3.1 min.", "Together these used 2.5 vCPU-hours.", "These runs were for 5 cuts of its faces together."]}}